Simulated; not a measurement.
{"material": "amorphous As₁₂Te₈₈", "family": "selector and phase-change alloys", "design": {"base": "Te", "second": "As", "second_percent": 12, "third": null, "third_percent": 0, "fourth": null, "fourth_percent": 0}, "nominal_atomic_percent": {"As": 12.0, "Te": 88.0}, "method": "One cell of this glass. A learned potential (a NEP) made a melt of about 100 atoms at 1400 K. The DFT code then cooled it on r²SCAN+rVV10's own forces, from 1200 to 300 K at 14 K/ps under 0.3 GPa, at Γ, with large-core PAW datasets, a cutoff of 300 eV, a smearing of 0.15 eV, steps of 12 fs and a loose convergence of the electrons. It then relaxed the atoms and the volume at 0 K, with its usual datasets. One cell's values scatter about the glass's. The load was chosen to bring six trial glasses near their measured densities when a learned potential cooled them. So fast a quench leaves more disorder than a real glass has, and the composition may really crystallise or unmix. The DFT code calculated the cells in r²SCAN+rVV10 at Γ, without spin. A cell counts as relaxed if no force is over 0.15 eV/Å. A learned potential proposes how the ions follow a strain or a field, and directions in which it slides are pinned. That can leave one cell's modulus a fifth too high. The moduli are Voigt's averages, an upper bound. Neighbours are counted within 0.4 Å of the sum of their covalent radii but not across four-membered rings, and their means are over the atoms. The mean bond length averages each kind of bond's median. The formation energy is from the elements' crystals, in the same build and at the same cutoff but on their own k-meshes, with no correction. The electrons' responses are plain r²SCAN's. ε∞ and the Born charges are by perturbation theory, on a shifted 2×2×2 mesh. The spectrum is the DFT code's, of independent electrons on a 2×2×2 mesh, with the empty bands raised by HSE06's shift. Tauc's line is fitted where α is 100,000 to 400,000 per cm. The index is at 1550 nm, from that spectrum alone. The index leaves out the defects' absorption, below the Tauc gap or under 0.25 eV in r²SCAN. From that cut up to the foot of the range of Tauc's fit, or to 0.2 eV above the cut if that is higher, ε₂ is capped by a curve of Tauc's form, (1 − cut/E)², which is scaled to meet the spectrum there, so that ε₂ falls to zero with no step. That shape is a choice. The cut, and the share of ε₂ that the cap keeps, are the whole glass's. A nearly gapless cell's index can be a fifth from the others'. In plain r²SCAN this cell's gap is 0.67 eV at Γ, but 0.41 eV on the spectrum's mesh, so a gap at Γ overstates its band gap.", "check_against_measurements": "None of these values has been checked against measurements.", "atoms_in_the_cell": {"As": 12, "Te": 88}, "density_g_per_cm3": 5.511, "youngs_modulus_gpa": null, "mean_coordination": 2.32, "mean_bond_length_angstrom": 2.767, "formation_energy_ev_per_atom": 0.115, "static_dielectric_constant": 29.387, "refractive_index": 4.509, "tauc_gap_ev": 0.73, "bulk_modulus_gpa": null, "shear_modulus_gpa": null, "electronic_dielectric_constant": 17.424, "hse06_gap_between_levels_at_gamma_ev": 0.959, "failures": [], "structure_relaxed_by_dft": {"cubic_cell_side_angstrom": 15.403, "positions_angstrom": {"As": [[11.16, 3.03, 11.861], [11.737, 10.578, 4.263], [12.861, 12.34, 7.228], [6.633, 6.577, 5.497], [11.292, 9.131, 2.294], [14.135, 5.486, 8.61], [14.329, 9.392, 8.535], [8.0, 14.852, 7.736], [1.306, 9.343, 5.804], [8.804, 0.855, 15.382], [4.835, 1.081, 0.296], [3.13, 0.308, 3.837]], "Te": [[8.523, 5.385, 14.264], [12.166, 0.292, 2.274], [10.213, 5.573, 3.342], [6.907, 9.005, 4.21], [6.953, 11.201, 12.71], [3.992, 9.862, 5.517], [5.439, 11.186, 14.985], [4.764, 13.627, 3.293], [0.619, 8.775, 12.044], [3.253, 2.809, 14.45], [14.997, 14.271, 2.316], [13.761, 8.428, 6.128], [2.987, 4.748, 1.203], [5.943, 7.094, 1.045], [13.72, 13.746, 14.622], [14.375, 4.171, 0.663], [4.046, 6.607, 5.871], [10.741, 3.678, 14.344], [7.018, 1.196, 6.018], [6.294, 11.122, 8.728], [8.327, 10.614, 5.981], [0.2, 6.322, 14.712], [6.485, 6.884, 11.448], [11.293, 3.769, 5.155], [10.801, 12.5, 0.794], [1.33, 14.728, 5.434], [12.92, 10.665, 0.895], [4.082, 8.782, 15.008], [10.309, 10.329, 10.326], [13.192, 1.132, 6.953], [8.841, 5.195, 11.135], [3.403, 0.557, 11.745], [0.696, 14.597, 13.428], [1.114, 10.506, 14.249], [9.228, 5.48, 8.309], [8.145, 9.05, 9.126], [9.118, 1.613, 8.678], [12.063, 7.019, 9.166], [4.516, 11.204, 10.905], [8.292, 8.545, 1.278], [14.707, 13.553, 8.663], [13.244, 9.338, 12.346], [1.864, 11.77, 2.384], [12.63, 13.175, 12.016], [14.376, 4.275, 10.916], [6.663, 4.428, 7.887], [6.913, 4.796, 3.509], [12.583, 1.29, 13.406], [13.222, 2.584, 3.537], [4.368, 3.681, 3.321], [9.612, 1.59, 2.382], [6.18, 14.43, 9.591], [10.658, 12.597, 8.627], [5.106, 4.731, 12.865], [3.729, 8.521, 11.183], [15.031, 2.403, 14.045], [0.59, 2.411, 9.635], [11.642, 14.416, 6.063], [12.652, 6.94, 2.724], [0.871, 12.193, 12.038], [9.98, 13.812, 12.495], [9.264, 1.152, 11.474], [4.907, 12.558, 5.82], [5.242, 14.92, 13.619], [12.077, 6.915, 11.961], [1.829, 6.973, 3.459], [0.073, 8.081, 1.443], [0.873, 2.786, 5.014], [2.634, 5.48, 11.923], [7.542, 14.049, 0.582], [9.653, 7.989, 14.263], [9.5, 11.934, 3.761], [6.942, 2.697, 0.264], [5.226, 6.693, 8.792], [13.109, 0.256, 9.598], [15.294, 10.559, 3.93], [3.766, 9.697, 2.507], [1.065, 10.879, 7.929], [7.232, 15.282, 3.483], [9.783, 11.115, 13.843], [0.175, 5.427, 5.121], [5.182, 1.643, 9.916], [1.771, 0.377, 1.587], [3.284, 2.828, 6.515], [10.909, 9.121, 6.255], [0.579, 7.371, 8.999], [2.899, 0.289, 7.596], [2.694, 4.312, 9.322]]}}, "notes_on_the_results": {"why_null": "Values of youngs_modulus_gpa, bulk_modulus_gpa and shear_modulus_gpa that aren't known to be sound are left out."}, "run_times": ["melt and quench on a learned NEP in LAMMPS, and an anneal on PET-MAD-S 1.6, of which only 4 hot melts are used here, 6 runs (100 atoms): 1,246 to 1,513 s each on 4 vCPUs (AMD EPYC).", "r²SCAN+rVV10 dynamics in the DFT code, for one of a quench's four stages, 16 runs (100 atoms): 148 to 219 s each on one H100.", "r²SCAN+rVV10 relaxation, 4 runs (100 atoms): 381 to 609 s each on 8 vCPUs (Intel Xeon).", "r²SCAN optical spectrum and HSE06 levels in the DFT code, 4 runs (100 atoms): 209 to 412 s each on 16 vCPUs (AMD EPYC, Intel Xeon).", "r²SCAN+rVV10 elastic constants in the DFT code, with the ions' moves proposed by the learned potential PET-MAD-S 1.6, 4 runs (100 atoms): 229 to 454 s each on 16 vCPUs (AMD EPYC, Intel Xeon).", "r²SCAN response to a field in the DFT code, 4 runs (100 atoms): 38 to 50 s each on one H100.", "r²SCAN+rVV10 force constants in the DFT code, along moves proposed by the learned potential PET-MAD-S 1.6, 4 runs (100 atoms): 164 to 292 s each on 16 vCPUs (AMD EPYC, Intel Xeon)."]}